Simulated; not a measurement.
{"formula": "Ba3CaBi2O9", "space_group": "P-3m1", "property": "surface energy and band edges", "of": {"face": "(0 0 0 1)", "terminations": ["BaO3, with Bi at 1.27 Å beneath it as cut", "Bi, with 3 O at 1.12 Å beneath it as cut"]}, "method": {"name": "r²SCAN on a slab, with HSE06 for the band edges that are marked so", "program": "dft", "known_error": "We haven't tested such a face's values against measurement."}, "notes": ["The surface stress is rough: in our test on one face of a metal, it went from 0.8 to 1.9 N/m with the mesh and the thickness.", "The cut breaks 18.8 Ba–O (2.99 to 3.08 Å) and 9.4 Bi–O (2.16 Å) bonds per nm², for the two new faces together.", "The slab's two sides differ, so its energy and stress are their means, and any pair of numbers is in the order of the terminations.", "The slab is bare and stoichiometric. A learned potential (PET-OMat) chose its cut and starting positions, from which r²SCAN relaxed it, with its middle held. A reconstruction may have been missed."], "caution": "Some of these results are doubtful; see the notes after them.", "values": {"mean_surface_energy_J_per_m2": 1.38, "ionisation_energy_eV": null, "electron_affinity_eV": null, "mean_tensile_surface_stress_averaged_over_directions_N_per_m": 0.2, "outer_atoms_move_out_from_slab_middle_A": [{"Ba": -0.07, "O": -0.08}, {"Bi": 0.03}]}, "structure": {"cell": {"a": 6.065, "c": 7.454}, "sites": [["Ba", "1a", 0, 0, 0], ["Ba", "2d", "1/3", "2/3", 0.3392], ["Ca", "1b", 0, 0, 0.5], ["Bi", "2d", "1/3", "2/3", 0.8301], ["O", "3e", 0.5, 0, 0], ["O", "6i", 0.1716, 0.8284, 0.6794]], "relaxed_in": "r²SCAN", "starting_structure": "a calculated one from the Alexandria database", "slab": {"atoms": 45, "thickness_A": 22.4, "surface_cell": {"a": 6.06, "b": 6.06, "gamma": 120.0}}}, "ground_state": {"method": "r²SCAN", "program": "dft", "energy_above_hull_meV_per_atom": 7, "magnetic_order": "none"}, "notes_on_the_results": {"notes": ["Once relaxed, the slab seems to have an electric field inside, which tilts its levels from one face to the other. So its levels are unreliable, and aren't given as values.", "Relaxed in a learned potential, the crystal itself gains a little by distorting, which may have lowered this surface energy by up to 0.10 J/m².", "The slab has no gap, because its faces have states of their own or charge passes between them. Moments or a larger reconstruction could open a gap and lower the energy.", "The values leave out spin–orbit coupling, which takes the crystal's gap from 0.54 to 0.54 eV, and can move both band edges.", "Another cut of this face, which the learned potential puts about as low or lower, wasn't calculated to the end or failed a check.", "The remaining notes are on the crystal's structure and ground state.", "The crystal lies 7 meV per atom above another structure of this formula, one from the Materials Project in space group Immm.", "At its size, the gap in r²SCAN is typically 20 to 40% too narrow, by our tests, and can be under half the real one."]}, "run_times": {"this_property": ["The learned potential PET-OMat, first guess at the structure, which DFT may not use (15 atoms): 9 s on 4 vCPUs (AMD EPYC).", "The learned potential PET-OMat, screening and relaxations of candidate slabs, 3 runs (at most 128 atoms): from 2.4 min (1 face) to 13 min (12 faces) on 16 vCPUs, summing to 18 min.", "r²SCAN relaxation in a fixed cell, 10 runs (cell with vacuum): from 15 s (30 atoms, 36 k-points, 4 steps) to 97 s (90 atoms, 15 k-points, 6 steps) on 16 vCPUs (AMD EPYC), summing to 8.6 min.", "r²SCAN single point, 17 runs: from 8 s (15 atoms, 9×9×9 k-mesh) to 1.8 min (90 atoms, 40 k-points, cell with vacuum) on 16 vCPUs, summing to 10 min.", "r²SCAN single point, 3 runs: from 9 s (15 atoms, 5×5×5 k-mesh) to 36 s (30 atoms, 16 k-points, cell with vacuum) on 4 vCPUs, summing to 77 s.", "r²SCAN single point with band energies, 2 runs (90 atoms, 15 k-points, bands at 14 k-points, cell with vacuum): 62 s to 1.9 min each on 16 vCPUs (AMD EPYC).", "r²SCAN single point with band energies (15 atoms, 100 k-points, bands at 1 k-point): 8 s on 4 vCPUs (AMD EPYC).", "HSE06 single point with band energies (15 atoms, 100 k-points, bands at 3 k-points): 28 s on 16 vCPUs (AMD EPYC).", "HSE06 single point, 4 runs (cell with vacuum): from 64 s (30 atoms, 16 k-points) to 4.3 min (60 atoms, 6 k-points) on 16 vCPUs, summing to 11 min.", "Together these used 14 vCPU-hours.", "These runs were for 4 cuts of its faces together."]}}